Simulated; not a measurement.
{"formula": "La8Co2Ru", "space_group": "C2/m", "property": "Mössbauer parameters", "of": {"nucleus": "99Ru"}, "method": {"name": "r²SCAN", "program": "dft", "known_error": "In our tests its isomer shifts missed 11 measured ones by 0.06 mm/s on average, of a range of 1.9."}, "notes": ["The parameters are for atoms at rest. Velocities are for the γ ray of 89.4 keV. The coupling is eQVzz, for the excited level's tabulated quadrupole moment Q of +231 mb (Stone, IAEA, INDC(NDS)-0833, 2021).", "The isomer shift is against Ru metal, from the density at the nucleus by a straight line that is fitted to the measured shifts of 11 sites. Four of those are complex ions, which we calculated in salts of our own choice. We haven't compared this nucleus's calculated couplings with measured ones.", "Where the asymmetry is near 1, the signs and Vzz's axis say little.", "The remaining notes are on the crystal's structure and ground state.", "r²SCAN puts the magnetic metals Cr, Fe and Co too low in energy beside many of their compounds, so one that has been made can seem unstable, most of all where that element is among its competing phases."], "caution": "The crystal's structure or ground state is in some doubt; see the notes after the results.", "values": {"sites": {"Ru": {"isomer_shift_mm_per_s": 0.15, "quadrupole_coupling_mm_per_s": -0.29, "Vzz_1e21_V_per_m2": -3.76, "asymmetry": 0.83, "Vzz_axis": "along b"}}}, "structure": {"cell": {"a": 12.428, "b": 8.678, "c": 6.567, "beta": 102.33}, "sites": [["La", "4i", 0.162, 0, 0.7843], ["La", "4i", 0.4078, 0, 0.24], ["La", "8j", 0.1266, 0.2133, 0.2859], ["Co", "4i", 0.3164, 0, 0.5905], ["Ru", "2a", 0, 0, 0]], "relaxed_in": "r²SCAN", "starting_structure": "a calculated one from the Alexandria database"}, "ground_state": {"method": "r²SCAN", "program": "dft", "energy_above_hull_meV_per_atom": 89, "magnetic_order": "none"}, "notes_on_the_results": {"notes": ["By Löwdin's projections, Ru's d orbitals hold 7.55 electrons, and dxy + dx²−y² − (dxz + dyz)/2 − dz² is −0.02, with z along the axis of Vzz. These counts move charge from anions to cations, so they compare only between sites with like neighbours, and to about 0.03 electron. A positive imbalance makes Vzz more positive, but uneven p orbitals, which aren't counted, often outweigh it.", "The remaining notes are on the crystal's structure and ground state.", "The crystal's relaxation moved far from the starting structure."]}, "run_times": {"this_property": ["r²SCAN single point with electric field gradients, 2 runs (11 atoms): 19 s (288 k-points) and 39 s (576 k-points) on 16 vCPUs (AMD EPYC).", "r²SCAN single point (11 atoms, 288 k-points): 26 s on 16 vCPUs (AMD EPYC).", "Together these used 22 vCPU-minutes."]}}